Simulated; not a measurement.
{"formula": "As2O5", "space_group": "P2_12_12_1", "property": "point defect", "of": {"defect": "W on As's site", "site": ["As", "4a", 0.1221, 0.6528, 0.902]}, "method": {"name": "DD-RSH-CAM supercell at one k-point, with the atoms held where r²SCAN left them after a search in PBEsol, and corrected for its size", "program": "VASP 6.6.1, with our DFT code for the band gap and the permittivities, and pydefect 0.10.1 for the correction", "known_error": "Seventeen donors' levels were 0.19 eV from measured ones on average, but the six deeper than 0.1 eV were 0.4 off and the worst 1.7."}, "notes": ["Charges from +1 to −1 were calculated, in a supercell of 84 atoms whose images lie 9.7 Å apart. There, at one mean-value k-point, away from Γ, VASP relaxed eleven defect structures with PBEsol, and then, with r²SCAN, the best at each charge that the defect held. A relaxation stops, often at its first step in the second functional, once it is predicted to gain under 4 meV more in the first or 8 meV in the second, and that gain is counted. One that runs out of steps may have up to 50 meV left. The size correction (after Kumagai and Oba) uses a static permittivity of 7.9 to 10.5 by axis. Of two sites it is on the one that is lowest at a charge of +1, by 0.59 eV in PBEsol. Its other charges were started only there, and on another site its levels may differ.", "VASP then ran DD-RSH-CAM on three of the defect's structures and on the perfect cell, with the atoms held. Those are the states that were stable in r²SCAN or might become so, with any other spin that lay lowest in PBEsol but that neither of the two could hold, and the hybrid hasn't tested any other charge. The valence-band top is the perfect cell's highest level, moved by r²SCAN's step from its k-point to the true top, and the gap of 5.9 eV is DD-RSH-CAM's by our DFT code. DD-RSH-CAM's share of exact exchange falls from 100% at short range to 30% at long range, which is the inverse of the crystal's electronic permittivity, and is half way between at 0.3 Å.", "Only the nearest neighbours are listed, so longer bonds may be left out.", "In our tests on nine oxides of Zn, Cd or main-group metals, DD-RSH-CAM's gap was always wider than the measured one, by 0.7 eV on average. So this gap may be too wide, and levels may lie nearer one edge or both than is given.", "Spin–orbit coupling is left out, though it is strong in the 5d shell of W, so any level or spin that involves that shell is less sure.", "The remaining notes are on the crystal's structure and ground state.", "The gap in r²SCAN is typically 20 to 30% too narrow, by our tests."], "caution": "Some of these results are doubtful; see the notes after them.", "structure": {"cell": {"a": 4.643, "b": 8.49, "c": 8.692}, "sites": [["As", "4a", 0.1156, 0.0326, 0.284], ["As", "4a", 0.1221, 0.6528, 0.902], ["O", "4a", 0.0492, 0.0049, 0.4748], ["O", "4a", 0.0965, 0.3161, 0.5408], ["O", "4a", 0.1392, 0.1088, 0.7538], ["O", "4a", 0.1755, 0.52, 0.3306], ["O", "4a", 0.2109, 0.2233, 0.2525]], "relaxed_in": "r²SCAN", "starting_structure": "a measured one from the Crystallography Open Database"}, "values": {"host_band_gap_eV": 5.91, "stable_charges": [1, 0], "further_charges_may_be_stable": true, "transition_levels": [{"charges": "+1/0", "above_valence_band_eV": 4.09, "below_conduction_band_eV": 1.82}]}, "ground_state": {"method": "r²SCAN", "program": "our DFT code", "energy_above_hull_meV_per_atom": 0, "magnetic_order": "none"}, "notes_on_the_results": {"notes": ["As the Fermi level rises through the gap, the defect's charge goes from +1 to 0. (+1/0) lies 4.09 eV above the valence-band top and 1.82 eV below the conduction-band bottom. No negative state was found to be stable in the gap (but no starting structure put a second electron into the first one's distortion).", "Counting from the valence-band top, the study from r²SCAN's energies, in HSE06's gap of 3.8 eV, has (+1/0) at 2.84 eV. That puts (+1/0) 0.93 eV below HSE06's conduction-band bottom. That study's energy at a charge of 0 isn't plain r²SCAN's, whose self-interaction tends to spread a carrier. The trapped electron's energy is taken from its orbital, as calculated in the same structure without that carrier.", "At a charge of +1, it has 6 O at 1.85 to 1.93 Å, where As had 6 O at 1.79 to 1.86 Å. At a charge of 0, with one unpaired electron and 88% of the atoms' spin on one W, it has 6 O at 1.87 to 1.97 Å, where As had 6 O at 1.79 to 1.86 Å.", "At a charge of 0, DD-RSH-CAM leaves a force of 0.8 eV/Å, net of any in the perfect cell, on an atom, so that state might gain up to some tenths of an eV by relaxing. With self-interaction taken out, the study in r²SCAN traps an electron 0.93 eV from the conduction-band bottom, at a charge of 0. Methods can differ by half an eV or more on such a carrier, even on one structure.", "Where W has a partly filled d or f shell, its levels are less sure, since its structures and spins come from semilocal functionals, and a hybrid too can misplace such a shell. At a charge of −1 the extra electrons spread widely from each of the search's usual starting structures that settled in PBEsol, whose conduction band lies too low. So four distorted starting structures were relaxed again at a k-point where that band lies 0.84 eV higher. None gave a settled structure with those electrons localised in the gap. A DX centre isn't ruled out."]}, "run_times": {"this_property": ["Our DFT code, r²SCAN DFPT permittivity and Born charges with their ground state (28 atoms, 54 k-points, further k-points of its own for the field's response): 74 s on 16 vCPUs (AMD EPYC).", "Our DFT code, RPA@r²SCAN dielectric matrix at one q-point with its ground state (28 atoms, 2 k-points, 1,429 empty bands, 150 eV screening cutoff): 36 s on 16 vCPUs (AMD EPYC).", "Our DFT code, DD-RSH-CAM single point (28 atoms, 45 k-points): 5.6 min on 16 vCPUs (AMD EPYC).", "Our DFT code, r²SCAN single point (28 atoms, 45 k-points): 20 s on 4 vCPUs (Intel Xeon).", "Our DFT code, HSE06 single point (28 atoms, 45 k-points): 86 s on 16 vCPUs (AMD EPYC).", "Our DFT code, r²SCAN single point with band energies (28 atoms, 72 k-points, bands at 4 k-points): 37 s on 4 vCPUs (Intel Xeon).", "Our DFT code, r²SCAN DFPT Γ-point phonons, permittivity and Born charges with their ground state (28 atoms, 54 k-points, further k-points of its own for the field's response): 2.8 min on 16 vCPUs (AMD EPYC).", "pydefect, finite-size charge corrections, 17 runs: 2 to 5 s each on 4 vCPUs (AMD EPYC), summing to 49 s.", "Its runs, timed or not, include those on the perfect crystal, and the semilocal search for the defect's structures."]}}